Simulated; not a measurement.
{"formula": "Ca2ZnSbN", "space_group": "P4/mmm", "property": "Seebeck coefficient against doping and temperature", "of": {"carriers": "electrons"}, "method": {"name": "Boltzmann equation at a constant relaxation time, on HSE06's bands with spin–orbit coupling, as our own script fitted them to its levels and r²SCAN's", "program": "The DFT code and BoltzTraP2 26.3.1", "known_error": "In our tests on five undoped semimetals at 300 K, it had the wrong sign in two, and missed the measured coefficients by 8 to 79 μV/K, while it gave another, Fe₂VAl, a false gap of about 1 eV. In later tests with the DFT code on ScAs and WSi₂, whose bands overlap by over 1 eV, it had the right signs, and missed their small coefficients by up to 7 μV/K. Our only test on a doped crystal whose bands overlap by over 0.1 eV in r²SCAN was Cu₃SbSe₄, which is really a semiconductor, and there it missed measured coefficients by up to 370 μV/K."}, "notes": ["Each mass is that of one parabolic band with as many electrons and the same conductivity or Seebeck coefficient. Those are of the electrons alone, and count the undoped crystal's own among them.", "The values without an axis are for grains of all orientations side by side.", "While one sign of carrier conducts, the coefficient depends on how the relaxation time changes with energy, and not on its length. The second set of values has scattering in proportion to the density of states, which in doped crystals missed measurements by more, nearly always falling short, and sometimes had the wrong sign. Among undoped semimetals it had the measured sign in CoSi, NbP, NbAs, TaAs and ScAs, but on r²SCAN's bands not in Fe₂VAl.", "Doping only moves the Fermi level in the static crystal's bands, which is crude at 10²¹ per cm³. Phonon drag and polarons are left out, and whether the crystal can be so doped or so heated isn't calculated."], "caution": "Some of these results are doubtful; see the notes after them.", "values": {"net_doping_per_cm3": [1e+18, 1e+19, 1e+20, 1e+21], "seebeck_coefficient_microvolt_per_K": {"300 K": [15, 15, 15, -22], "600 K": [25, 24, 18, -38], "900 K": [24, 23, 13, -49]}, "seebeck_coefficient_with_scattering_by_density_of_states_microvolt_per_K": {"300 K": [-7, -8, -14, -4], "600 K": [-29, -30, -36, 9], "900 K": [-35, -36, -36, 6]}, "seebeck_coefficient_by_axis_microvolt_per_K": {"a": {"300 K": [0, 1, 2, -24], "600 K": [-4, -4, -6, -39], "900 K": [-17, -17, -21, -50]}, "c": {"300 K": [25, 25, 24, -21], "600 K": [43, 43, 35, -37], "900 K": [49, 48, 37, -49]}}, "conductivity_over_relaxation_time_1e18_per_ohm_m_s": {"300 K": [49, 49, 46, 89], "600 K": [50, 50, 47, 87], "900 K": [53, 53, 51, 85]}, "conductivity_over_relaxation_time_by_axis_1e18_per_ohm_m_s": {"a": {"300 K": [30, 30, 30, 64], "600 K": [30, 30, 30, 62], "900 K": [31, 31, 32, 61]}, "c": {"300 K": [88, 87, 78, 140], "600 K": [90, 90, 82, 140], "900 K": [97, 96, 90, 130]}}, "undoped_seebeck_coefficient_microvolt_per_K": {"300 K": 15, "600 K": 25, "900 K": 24}, "undoped_seebeck_coefficient_with_scattering_by_density_of_states_microvolt_per_K": {"300 K": -7, "600 K": -29, "900 K": -35}, "undoped_seebeck_coefficient_by_axis_microvolt_per_K": {"a": {"300 K": 0, "600 K": -4, "900 K": -17}, "c": {"300 K": 25, "600 K": 43, "900 K": 49}}, "undoped_conductivity_over_relaxation_time_1e18_per_ohm_m_s": {"300 K": 49, "600 K": 50, "900 K": 53}, "undoped_conductivity_over_relaxation_time_by_axis_1e18_per_ohm_m_s": {"a": {"300 K": 30, "600 K": 30, "900 K": 31}, "c": {"300 K": 88, "600 K": 91, "900 K": 97}}, "undoped_carriers_of_each_sign_per_cm3": {"300 K": 2.1e+20, "600 K": 2.2e+20, "900 K": 2.5e+20}, "fermi_level_above_the_conduction_band_bottom_eV": {"300 K": [0.54, 0.54, 0.57, 0.94], "600 K": [0.55, 0.55, 0.58, 0.93], "900 K": [0.56, 0.56, 0.59, 0.92]}, "conductivity_mass_in_electron_masses": {"300 K": [0.24, 0.24, 0.24, 0.32], "600 K": [0.24, 0.24, 0.24, 0.32], "900 K": [0.25, 0.25, 0.25, 0.33]}, "seebeck_mass_in_electron_masses": {"300 K": [0.33, 0.33, 0.34, 0.75], "600 K": [0.33, 0.33, 0.35, 0.64], "900 K": [0.36, 0.36, 0.37, 0.59]}, "highest_power_factor_over_relaxation_time_1e10_W_per_m_K2_s": {"300 K": 5.2, "600 K": 13, "900 K": 21}, "doping_at_that_power_factor_per_cm3": {"300 K": 8e+20, "600 K": 9e+20, "900 K": 1e+21}, "seebeck_coefficient_at_that_power_factor_microvolt_per_K": {"300 K": -26, "600 K": -41, "900 K": -50}, "overlap_of_these_bands_eV": 0.66}, "structure": {"cell": {"a": 4.991, "c": 4.022}, "sites": [["Ca", "2e", 0, 0.5, 0.5], ["Zn", "1a", 0, 0, 0], ["Sb", "1c", 0.5, 0.5, 0], ["N", "1b", 0, 0, 0.5]], "relaxed_in": "r²SCAN", "starting_structure": "a calculated one from the Alexandria database"}, "ground_state": {"method": "r²SCAN", "program": "dft", "energy_above_hull_meV_per_atom": 49, "magnetic_order": "none"}, "notes_on_the_results": {"notes": ["The bands are r²SCAN's, corrected by a fit to HSE06's own levels at 62 k-points. Near the edges the fit misses a point that is left out of it by about 15 meV, on average.", "The bands have an overlap of 0.66 eV, against an overlap of 0.71 eV in r²SCAN with spin–orbit coupling. A narrow gap or an overlap can change much with the method, and these results with it.", "Within 0.3 eV of their bottom, the conduction bands have minima at M (one valley). Valleys with a barrier of under 15 meV between them count as one.", "BoltzTraP2 interpolated the bands from 627 k-points that symmetry leaves distinct, and misses further points in and around the overlap by about 1 meV.", "If the real crystal has a gap, even HSE06 may leave it too narrow or closed, since the structure was relaxed without one, which can move the bonds that set it.", "The undoped crystal's own electrons and holes change the coefficient by 10 μV/K or more up to 10²⁰ per cm³ at 300 K, up to 10²⁰ at 600 K and up to 10²⁰ at 900 K, and the second set's often at heavier doping and lower temperature too. Those values, of which some even have their sign reversed, hang on the overlap, and on giving electrons and holes the same relaxation time.", "The undoped values hang on the overlap, and the coefficient above all on the assumption that electrons and holes have the same relaxation time. At 300, 600 and 900 K the two sets disagree even in its sign, so the bands alone don't settle it.", "The highest power factor is sought among the dopings of 10¹⁷ to 10²¹ per cm³ that give the coefficient the carriers' own sign, and leave the Fermi level within 0.5 eV of the overlap. At 300, 600 and 900 K its coefficient is under 100 μV/K in size, so the carriers' own conduction of heat would leave a poor thermoelectric."]}, "run_times": {"this_property": ["r²SCAN+SOC single point with band energies, 9 runs (5 atoms, 490 k-points): from 6 s (bands at 16 k-points) to 20 s (bands at 132 k-points) on 16 vCPUs, summing to 2.0 min.", "r²SCAN+SOC single point with band energies (5 atoms, 490 k-points, bands at 4 k-points): 14 s on 4 vCPUs (Intel Xeon).", "Gaussian-process model of a hybrid's correction to the bands, 4 runs: 1 to 2 s each on 4 vCPUs (Intel Xeon), summing to 6 s.", "HSE06+SOC single point with band energies, 3 runs (5 atoms, 5×5×5 k-mesh, light settings): from 39 s (bands at 13 k-points) to 74 s (bands at 18 k-points) on 16 vCPUs, summing to 2.8 min.", "BoltzTraP2, band interpolation and Boltzmann transport (5 atoms, 4 bands, 627 irreducible k-points): 17 s on 4 vCPUs (Intel Xeon).", "BoltzTraP2, band interpolation and search for valleys (5 atoms, 4 bands, 627 irreducible k-points): 16 s on 4 vCPUs (Intel Xeon).", "Together these used 79 vCPU-minutes."]}}